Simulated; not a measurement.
{"series": "recombinative desorption, as the reaction changes (crystal: Si₀.₇₅Ge₀.₂₅; face: (001)-2×1; cover of the other sites: none; site: the two atoms of one dimer)", "what_changes": "the reaction", "about": "These values are gathered from the members' own records, and the series may have further members that aren't given here. A pair of members is compared in the methods that have both. The methods disagree on it if two put it in opposite orders, each by more than any stated margin, and it's otherwise too close to tell if one is within that margin. Signs are counted likewise. A percentage is null where the mean size is within the margin. Agreement between methods doesn't show that they're right.", "quantities": [{"quantity": "the barrier from the lowest earlier minimum on the surface to the saddle, in eV", "methods_and_checks": ["Plane-wave PAW DFT on slabs in the DFT code, with no zero-point terms. A learned potential proposed the structures, r²SCAN+rVV10 converged them, and any other method is a single point on those. This sort of step missed our check against measurements. Against 6 measured barriers to the desorption of H₂ from Si, Ge and diamond, and of HCl and HBr from Ge, with zero-point terms added and the lowest of our mechanisms for each, r²SCAN+rVV10 was off by 0.33 eV on average (15% of their mean size), and too high in 4. On the same structures the error was 0.34 eV (15%) in HSE06-D3(BJ), 0.43 eV (19%) in rev-vdW-DF2, 0.49 eV (21%) in RPBE. Of 8 differences over 0.3 eV between those cases, r²SCAN+rVV10 had the right sign in 8, and was off by 0.63 eV (39%) on average. Most of the references rest on desorption peaks with an assumed prefactor, and are uncertain by about 15%. The largest misses, on diamond, are each for one mechanism. RPBE has no dispersion term, so can put a state that dispersion binds, as it does a large adsorbed molecule, far too high. The methods' agreement is therefore also counted without it."], "members": [{"member": "Cl* + H* → HCl(g), at the two atoms of one dimer (Si–Cl and Si–H)", "note": "Its own record lists a doubt. Its saddle is very loose, or another motion's.", "r²SCAN+rVV10": 2.56, "HSE06-D3(BJ)": 2.46, "rev-vdW-DF2": 2.31, "RPBE": 2.3}, {"member": "H* + H* → H₂(g), at the two atoms of one dimer (Si–H and Si–H)", "r²SCAN+rVV10": 2.46, "HSE06-D3(BJ)": 2.42, "rev-vdW-DF2": 2.29, "RPBE": 2.3}], "agreement": {"margin": 0.03, "all methods but RPBE": {"on_each_member's_sign": {"agree": 2, "disagree": 0}, "on_each_pair's_order": {"agree": 0, "disagree": 0, "too_close_to_tell": 1}}, "all methods": {"on_each_member's_sign": {"agree": 2, "disagree": 0}, "on_each_pair's_order": {"agree": 0, "disagree": 0, "too_close_to_tell": 1}}, "HSE06-D3(BJ) against r²SCAN+rVV10": {"on_each_member's_sign": {"agree": 2, "disagree": 0}, "on_each_pair's_order": {"agree": 1, "disagree": 0}, "mean_difference": -0.07, "mean_absolute_difference_as_percent_of_the_mean_size": 2.8, "mean_absolute_difference_in_changes_between_members_as_percent_of_their_mean_size": 60.0}, "rev-vdW-DF2 against r²SCAN+rVV10": {"on_each_member's_sign": {"agree": 2, "disagree": 0}, "on_each_pair's_order": {"agree": 0, "disagree": 0, "too_close_to_tell": 1}, "mean_difference": -0.21, "mean_absolute_difference_as_percent_of_the_mean_size": 8.4, "mean_absolute_difference_in_changes_between_members_as_percent_of_their_mean_size": 80.0}, "RPBE against r²SCAN+rVV10": {"on_each_member's_sign": {"agree": 2, "disagree": 0}, "on_each_pair's_order": {"agree": 0, "disagree": 0, "too_close_to_tell": 1}, "mean_difference": -0.21, "mean_absolute_difference_as_percent_of_the_mean_size": 8.4, "mean_absolute_difference_in_changes_between_members_as_percent_of_their_mean_size": 100.0}}}, {"quantity": "the largest rise on the whole way from the reactants to the products, any desorption included, in eV", "methods_and_checks": ["Plane-wave PAW DFT on slabs in the DFT code, with no zero-point terms. A learned potential proposed the structures, r²SCAN+rVV10 converged them, and any other method is a single point on those. This sort of step missed our check against measurements. Against 6 measured barriers to the desorption of H₂ from Si, Ge and diamond, and of HCl and HBr from Ge, with zero-point terms added and the lowest of our mechanisms for each, r²SCAN+rVV10 was off by 0.33 eV on average (15% of their mean size), and too high in 4. On the same structures the error was 0.34 eV (15%) in HSE06-D3(BJ), 0.43 eV (19%) in rev-vdW-DF2, 0.49 eV (21%) in RPBE. Of 8 differences over 0.3 eV between those cases, r²SCAN+rVV10 had the right sign in 8, and was off by 0.63 eV (39%) on average. Most of the references rest on desorption peaks with an assumed prefactor, and are uncertain by about 15%. The largest misses, on diamond, are each for one mechanism. RPBE has no dispersion term, so can put a state that dispersion binds, as it does a large adsorbed molecule, far too high. The methods' agreement is therefore also counted without it."], "members": [{"member": "Cl* + H* → HCl(g), at the two atoms of one dimer (Si–Cl and Si–H)", "note": "Its own record lists a doubt.", "r²SCAN+rVV10": 2.88, "HSE06-D3(BJ)": 2.8, "rev-vdW-DF2": 2.6, "RPBE": 2.3}, {"member": "H* + H* → H₂(g), at the two atoms of one dimer (Si–H and Si–H)", "r²SCAN+rVV10": 2.46, "HSE06-D3(BJ)": 2.42, "rev-vdW-DF2": 2.29, "RPBE": 2.3}], "agreement": {"margin": 0.03, "all methods but RPBE": {"on_each_member's_sign": {"agree": 2, "disagree": 0}, "on_each_pair's_order": {"agree": 1, "disagree": 0}}, "all methods": {"on_each_member's_sign": {"agree": 2, "disagree": 0}, "on_each_pair's_order": {"agree": 0, "disagree": 0, "too_close_to_tell": 1}}, "HSE06-D3(BJ) against r²SCAN+rVV10": {"on_each_member's_sign": {"agree": 2, "disagree": 0}, "on_each_pair's_order": {"agree": 1, "disagree": 0}, "mean_difference": -0.06, "mean_absolute_difference_as_percent_of_the_mean_size": 2.2, "mean_absolute_difference_in_changes_between_members_as_percent_of_their_mean_size": 9.5}, "rev-vdW-DF2 against r²SCAN+rVV10": {"on_each_member's_sign": {"agree": 2, "disagree": 0}, "on_each_pair's_order": {"agree": 1, "disagree": 0}, "mean_difference": -0.225, "mean_absolute_difference_as_percent_of_the_mean_size": 8.4, "mean_absolute_difference_in_changes_between_members_as_percent_of_their_mean_size": 26.2}, "RPBE against r²SCAN+rVV10": {"on_each_member's_sign": {"agree": 2, "disagree": 0}, "on_each_pair's_order": {"agree": 0, "disagree": 0, "too_close_to_tell": 1}, "mean_difference": -0.37, "mean_absolute_difference_as_percent_of_the_mean_size": 13.9, "mean_absolute_difference_in_changes_between_members_as_percent_of_their_mean_size": 100.0}}}, {"quantity": "the reaction energy, in eV", "methods_and_checks": ["Plane-wave PAW DFT on slabs in the DFT code, with no zero-point terms. A learned potential proposed the structures, r²SCAN+rVV10 converged them, and any other method is a single point on those. This sort of step missed our check against measurements. Against 6 measured barriers to the desorption of H₂ from Si, Ge and diamond, and of HCl and HBr from Ge, with zero-point terms added and the lowest of our mechanisms for each, r²SCAN+rVV10 was off by 0.33 eV on average (15% of their mean size), and too high in 4. On the same structures the error was 0.34 eV (15%) in HSE06-D3(BJ), 0.43 eV (19%) in rev-vdW-DF2, 0.49 eV (21%) in RPBE. Of 8 differences over 0.3 eV between those cases, r²SCAN+rVV10 had the right sign in 8, and was off by 0.63 eV (39%) on average. Most of the references rest on desorption peaks with an assumed prefactor, and are uncertain by about 15%. The largest misses, on diamond, are each for one mechanism. RPBE has no dispersion term, so can put a state that dispersion binds, as it does a large adsorbed molecule, far too high. The methods' agreement is therefore also counted without it."], "members": [{"member": "Cl* + H* → HCl(g), at the two atoms of one dimer (Si–Cl and Si–H)", "note": "Its own record lists a doubt.", "r²SCAN+rVV10": 2.88, "HSE06-D3(BJ)": 2.8, "rev-vdW-DF2": 2.6, "RPBE": 2.27}, {"member": "H* + H* → H₂(g), at the two atoms of one dimer (Si–H and Si–H)", "r²SCAN+rVV10": 2.04, "HSE06-D3(BJ)": 1.98, "rev-vdW-DF2": 1.75, "RPBE": 1.61}], "agreement": {"margin": 0.03, "all methods but RPBE": {"on_each_member's_sign": {"agree": 2, "disagree": 0}, "on_each_pair's_order": {"agree": 1, "disagree": 0}}, "all methods": {"on_each_member's_sign": {"agree": 2, "disagree": 0}, "on_each_pair's_order": {"agree": 1, "disagree": 0}}, "HSE06-D3(BJ) against r²SCAN+rVV10": {"on_each_member's_sign": {"agree": 2, "disagree": 0}, "on_each_pair's_order": {"agree": 1, "disagree": 0}, "mean_difference": -0.07, "mean_absolute_difference_as_percent_of_the_mean_size": 2.8, "mean_absolute_difference_in_changes_between_members_as_percent_of_their_mean_size": 2.4}, "rev-vdW-DF2 against r²SCAN+rVV10": {"on_each_member's_sign": {"agree": 2, "disagree": 0}, "on_each_pair's_order": {"agree": 1, "disagree": 0}, "mean_difference": -0.285, "mean_absolute_difference_as_percent_of_the_mean_size": 11.6, "mean_absolute_difference_in_changes_between_members_as_percent_of_their_mean_size": 1.2}, "RPBE against r²SCAN+rVV10": {"on_each_member's_sign": {"agree": 2, "disagree": 0}, "on_each_pair's_order": {"agree": 1, "disagree": 0}, "mean_difference": -0.52, "mean_absolute_difference_as_percent_of_the_mean_size": 21.1, "mean_absolute_difference_in_changes_between_members_as_percent_of_their_mean_size": 21.4}}}]}